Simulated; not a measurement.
{"formula": "Ba5Ta4O15", "space_group": "P-3m1", "property": "point defect", "of": {"defect": "V on Ta's site", "site": ["Ta", "2c", 0, 0, 0.3137]}, "method": {"name": "r²SCAN supercell at one k-point, searched from several starting structures in PBEsol, relaxed in VASP, given its energies by single points in our DFT code, corrected for its size, and set against HSE06's band edges", "program": "VASP 6.6.1 for the supercells' structures, with our DFT code for their energies, our DFT code for the band edges and the permittivity, and pydefect 0.10.1 for the correction", "known_error": "Twenty-nine levels of Ti to Cu, nearly all in tetrahedral semiconductors, were 0.2 eV from measured ones on average, but both in gaps of over 3.5 eV were 0.8 too high; formation energies were 0.5 eV off for Schottky and Frenkel pairs, nearly all in halides, and a like calculation of neutral oxygen vacancies was 0.8 eV off. All those tests but the oxygen vacancies' had VASP's energies for the supercells, and not our DFT code's. The cells weren't relaxed again in our DFT code, which would usually change the energies only slightly. A capture's relaxation and emission peak are more sensitive to that."}, "notes": ["Where V has a partly filled d or f shell, its levels are less sure, since r²SCAN misplaces such a shell.", "The remaining notes are on the crystal's structure and ground state.", "In a wide-gap oxide of Ti, V, Nb, Ta, Mo or W, the gap in r²SCAN is typically 0 to 15% below the measured edge of absorption, by our tests.", "With spin–orbit coupling a gap in r²SCAN is usually too narrow, so it needn't be nearer the real one than the gap without."], "structure": {"cell": {"a": 5.8, "c": 11.85}, "sites": [["Ba", "1a", 0, 0, 0], ["Ba", "2d", "1/3", "2/3", 0.2114], ["Ba", "2d", "1/3", "2/3", 0.5681], ["Ta", "2c", 0, 0, 0.3137], ["Ta", "2d", "1/3", "2/3", 0.8962], ["O", "3e", 0.5, 0, 0], ["O", "6i", 0.1633, 0.8367, 0.3859], ["O", "6i", 0.1689, 0.8311, 0.8093]], "relaxed_in": "r²SCAN", "starting_structure": "a measured one from the Crystallography Open Database"}, "values": {"host_band_gap_eV": 4.53, "stable_charges": [3, 2, 0, -1], "transition_levels": [{"charges": "+3/+2", "above_valence_band_eV": 0.83, "below_conduction_band_eV": 3.69}, {"charges": "+2/0", "above_valence_band_eV": 0.94, "below_conduction_band_eV": 3.58}, {"charges": "0/-1", "above_valence_band_eV": 3.83, "below_conduction_band_eV": 0.7}], "formation_energy_with_fermi_level_at_valence_band_top_eV": {"+3": null, "+2": null, "0": 0.53, "-1": 4.36}, "formation_energy_with_fermi_level_in_mid_gap_eV": 0.53, "growth_for_these_energies": {"favours_the_defect": "most", "chemical_potentials_from_elements_at_0_K_eV": {"V": -2.06, "Ta": -3.21}, "in_equilibrium_with": ["solid BaTa₂O₆ (structure by analogy)", "solid Ba₃V₂O₈ from the Materials Project"]}, "unpaired_electrons": {"+3": null, "+2": null, "0": 0, "-1": 1}}, "ground_state": {"method": "r²SCAN", "program": "our DFT code", "energy_above_hull_meV_per_atom": 0, "magnetic_order": "none"}, "notes_on_the_results": {"notes": ["Charges from +4 to −2 were calculated, in a supercell of 72 atoms whose images lie 10.0 Å apart. There, at one mean-value k-point, away from Γ, VASP relaxed 30 defect structures with PBEsol, and then, with r²SCAN, the best at each charge that the defect held. A relaxation stops, often at its first step in the second functional, once it is predicted to gain under 4 meV more in the first or 8 meV in the second, and that gain is counted. One that runs out of steps may have up to 50 meV left. The size correction (after Kumagai and Oba) uses a static permittivity of 19 to 49 by axis. Of two sites it is on the one that is lowest at a charge of 0, by 1.03 eV in PBEsol. Its other charges were started only there, and on another site its levels may differ.", "Aligned by the mean electrostatic potential, HSE06's valence-band top lies 0.70 eV below r²SCAN's, and its conduction-band bottom 0.24 eV above r²SCAN's, whose gap is 3.58 eV with the supercell's settings. These values leave out spin–orbit coupling, which narrows the ground state's gap by 0.11 eV. Unless it is said below, a deep level stays put while those edges move, so its depth changes by that edge's shift.", "The formation energies and levels are from single points in our DFT code with r²SCAN, at the same k-point, on the structures that VASP relaxed: the perfect cell's and the defect's at charges of +4, +3, +2, +1, 0 and −1, and also as the trapped hole distorts it. The elements' energies are our DFT code's too, as the chemical potentials are. The structures, the spins, the orbitals that decide which states count and the relaxation that follows a capture are VASP's. So are r²SCAN's own gap and band edges above, and the energy by which the perfect crystal traps a carrier, which therefore compares only roughly with the energies here. Any other structure's energy is VASP's, plus the two codes' difference at the nearest of those charges.", "The level (+2/0) takes more than one electron at once (negative U), and there the charge +1 lies 0.48 eV higher with its hole self-trapped (and its self-interaction taken out).", "At a charge of 0, it has 6 O at 1.70 to 2.31 Å, where Ta had 6 O at 1.85 to 2.24 Å. At a charge of −1, with one unpaired electron and 91% of the atoms' spin on one V, it has 6 O at 1.75 to 2.35 Å, where Ta had 6 O at 1.85 to 2.24 Å. At a charge of +2, it has 6 O at 1.66 to 2.44 Å, where Ta had 6 O at 1.85 to 2.24 Å, and lies 0.5 Å off the site, and 2 O atoms have moved 0.7 Å off their sites. At a charge of +3, with one unpaired electron and 78% of the atoms' spin on two O, it has 6 O at 1.65 to 2.28 Å, where Ta had 6 O at 1.85 to 2.24 Å, and lies 0.6 Å off the site, and 2 O atoms have moved 0.7 to 0.8 Å off their sites.", "With the Fermi level at the valence-band top, the formation energy is 0.06 eV at a charge of +1. By these runs that charge is never stable.", "O₂ is taken as no richer than at 1000 K and 1 bar, and all else is at 0 K. With the Fermi level near enough to the valence-band top, or less than 0.17 eV below the conduction-band bottom, its energy is below zero, so it would form until it had pushed the Fermi level back.", "By this method, but for the move of the valence-band top to HSE06's, the last hole at a charge of +3 and +2 is bound hardly more deeply, if at all, than one that traps itself in the perfect crystal, which gains 0.68 eV with its self-interaction avoided. So it may belong or pass to the host, and those charges may not be stable. An electron that might trap itself beside it wasn't sought. This V has no valence electron left to give once the defect's charge is 0, so at +2 the further holes are on the host's atoms, some of which may have formed a new bond. Only the nearest neighbours are listed, so longer bonds may be left out. In such a compound of Ta, HSE06's gap may be too wide as well as too narrow, and the levels' depths err with it. The edges' error also passes into the formation energies of charged states, and of those with a shallow or localised carrier.", "With two or more holes, this defect may have a lower structure than the search found, since the atoms around it can then bond or move in more ways than were tried. So the values that this is likeliest to change aren't given, and the others are for the structures that were found."]}, "run_times": {"this_property": ["Our DFT code, HSE06 single point with band energies (24 atoms, 36 k-points, bands at 1 k-point): 71 s on 16 vCPUs (AMD EPYC).", "Our DFT code, r²SCAN single point with band energies, 2 runs (24 atoms, 75 k-points): 15 s (bands at 4 k-points) and 20 s (bands at 13 k-points) on 4 vCPUs.", "Our DFT code, r²SCAN DFPT Γ-point phonons, permittivity and Born charges with their ground state (24 atoms, 36 k-points, further k-points of its own for the field's response): 56 s on 16 vCPUs (AMD EPYC).", "pydefect, finite-size charge corrections, 42 runs: 2 to 6 s each on 4 vCPUs, summing to 2.1 min.", "Our DFT code, r²SCAN single point, 8 runs (72 atoms, 1 k-point): from 20 s to 95 s (spin-polarised, charged cell) on 4 vCPUs (Intel Xeon), summing to 5.3 min.", "Its runs, timed or not, include those on the perfect crystal, and any on an element, but not those behind its hull of competing phases."]}}